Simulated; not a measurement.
{"formula": "Ba2Mg4InSn3", "space_group": "P-4m2", "property": "relaxed structure and formation energy", "method": {"name": "r²SCAN", "program": "dft", "known_error": "On alloys and other crystals with few anions or none in our tests, it missed measured formation enthalpies by 0.05 eV per atom and volumes by 1.5% on average. Its competing phases and elements may have used one too. Put on one zero, their energies agreed within 0.13 meV per atom in nine of ten, but about one magnetic run in fifty ended in another state."}, "notes": ["A learned potential took the relaxation's first steps, and DFT finished it. No distortion of lower symmetry was looked for, except any that an order of spins or orbitals brings, so the crystal may be unstable against one.", "The values with spin–orbit coupling rest on a further run, with no atom moved. All the others leave it out.", "The hull is built from a list of measured and predicted phases of these elements, in the same method. Most of those were relaxed by a learned potential and then loosely by DFT, which in a few left the potential's cell as it was.", "The states at the Fermi level are averaged over about 0.1 eV.", "A label such as Mg1 counts that element's sites, in the structure's order.", "Our list of phases has no other structure of this formula, so none was compared.", "r²SCAN puts grey tin, the reference for Sn, about 0.1 eV per atom too far below white tin, the metal (against the real difference in Mehl et al., arXiv:2010.07168). So a metal's formation energy can be about 0.1 eV too high for each Sn atom, as our fit to measured intermetallics also finds, with a wide scatter. That changes its energy above the hull only where elemental Sn is a competing phase."], "structure": {"cell": {"a": 4.866, "c": 12.349}, "sites": [["Ba", "2g", 0, 0.5, 0.249], ["Mg", "1a", 0, 0, 0], ["Mg", "1b", 0.5, 0.5, 0], ["Mg", "2g", 0, 0.5, 0.6356], ["In", "1c", 0.5, 0.5, 0.5], ["Sn", "1d", 0, 0, 0.5], ["Sn", "2g", 0, 0.5, 0.8652]], "relaxed_in": "r²SCAN", "before_relaxation": {"source": "a calculated one from the Alexandria database", "space_group": "P-4m2", "cell": {"a": 4.899, "c": 12.352}, "sites": [["Ba", "2g", 0, 0.5, 0.2495], ["Mg", "1a", 0, 0, 0], ["Mg", "1b", 0.5, 0.5, 0], ["Mg", "2g", 0, 0.5, 0.6343], ["In", "1c", 0.5, 0.5, 0.5], ["Sn", "1d", 0, 0, 0.5], ["Sn", "2g", 0, 0.5, 0.8651]]}}, "values": {"formation_energy_eV_per_atom": -0.546, "energy_above_hull_meV_per_atom": 1, "cohesive_energy_eV_per_atom": 2.86, "band_gap_eV": 0.0, "states_at_fermi_level_per_eV_per_atom": 0.29, "unenhanced_sommerfeld_coefficient_mJ_per_K2_per_mol_of_atoms": 0.69, "density_g_per_cm3": 4.79, "volume_Å3_per_atom": 29.24, "magnetic_order": "none", "formation_energy_with_spin_orbit_eV_per_atom": -0.548, "band_gap_with_spin_orbit_eV": 0.0, "states_at_fermi_level_with_spin_orbit_per_eV_per_atom": 0.29, "dimensions_of_bonding": 3, "is_polar": false, "nearest_neighbours_Å": {"Mg–Sn": 2.84, "Mg–In": 2.95, "Ba–Sn": 3.72}, "neighbours": {"Ba": "6 Sn (4 at 3.72 and 2 at 3.94 Å), 8 Mg (4 at 3.72 and 4 at 3.92 Å) and 2 In at 3.94 Å", "Mg1 and Mg2": "4 Sn at 2.95 Å, 4 Mg at 3.44 Å and 4 Ba at 3.92 Å", "Mg3": "3 Sn (1 at 2.84 and 2 at 2.95 Å), 2 In at 2.95 Å and 4 Ba at 3.72 Å", "In": "4 Mg at 2.95 Å, 4 Sn at 3.44 Å and 4 Ba at 3.94 Å [distorted cuboctahedron]", "Sn1": "4 Mg at 2.95 Å, 4 In at 3.44 Å and 4 Ba at 3.94 Å [distorted cuboctahedron]", "Sn2": "5 Mg (1 at 2.84 and 4 at 2.95 Å) and 4 Ba at 3.72 Å"}, "lowest_mixture_of_other_formulas": [{"formula": "BaMg2Sn2", "space_group": "P4/nmm", "share_of_atoms": 0.5, "formation_energy_eV_per_atom": -0.578, "structure_is_from": "the Materials Project"}, {"formula": "BaMg2InSn", "space_group": "P4/nmm", "share_of_atoms": 0.5, "formation_energy_eV_per_atom": -0.516, "structure_is_from": "OQMD"}], "energy_above_that_mixture_meV_per_atom": 1}, "notes_on_the_results": {"notes": ["The formation energy is relative to bcc Ba, hcp Mg, tetragonal In and grey Sn.", "No moments survive from a start with parallel spins."]}, "run_times": {"relaxation_and_ground_state": ["The learned potential PET-MAD, first guess at the structure, which DFT may not use (10 atoms): 11 s on 4 vCPUs (Intel Xeon).", "r²SCAN single point, 4 runs (10 atoms): from 12 s (100 k-points, light settings) to 29 s (294 k-points) on 4 vCPUs (AMD EPYC), summing to 87 s.", "r²SCAN relaxation (10 atoms, 128 k-points, 5 steps): 14 s on 16 vCPUs (AMD EPYC).", "r²SCAN single point with band energies (10 atoms, 144 k-points, bands at 102 k-points): 15 s on 16 vCPUs (AMD EPYC).", "r²SCAN single point with density of states (10 atoms, 72 k-points, 576-point k-mesh for the density of states): 33 s on 4 vCPUs (AMD EPYC).", "r²SCAN+SOC single point with density of states (10 atoms, 72 k-points, 576-point k-mesh for the density of states): 34 s on 16 vCPUs (AMD EPYC).", "Together these used 26 vCPU-minutes."]}}